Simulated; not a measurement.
{"formula": "Ba2ZnInN", "space_group": "P2_1/m", "property": "optical response and colour of a metal", "method": {"name": "r²SCAN+rVV10", "program": "dft", "known_error": "In our tests on 21 metals, its reflectance near 633 nm missed the measured one by 4 percentage points in the median, but by 19 to 28 in copper, TiN and AuAl₂, and in an earlier test by 38 in VN."}, "notes": ["The spectrum is that of independent particles, without local fields or spin–orbit coupling. The free electrons' damping isn't calculated, but taken as 0.1 eV. The transitions between bands are smeared by 0.1 eV, and their lifetimes, which would smooth peaks and dips, are left out.", "A reflectance is a flat surface's at normal incidence, and the colour is that of its mirror reflection in daylight. They and ε are means over polarisations. The film is free-standing and has that mean ε, and the sunlight is AM1.5G. The sphere is far smaller than the wavelength, and a value for a range is a mean over photon energy. The dip is the lowest clear local minimum from 390 to 750 nm, and its place is only rough.", "The lowest plasmon is taken as the first energy at which ε₁ rises through zero with an ε₂ under 2, or under 5 if that zero is sharp. The strongest peak of energy loss can lie far higher. Over 8 eV ε₁ often grazes zero, so the plasmon can be many eV wide, and another zero could have counted. Its energy hasn't been tested against measurement."], "structure": {"cell": {"a": 8.098, "b": 4.124, "c": 9.372, "beta": 112.2}, "sites": [["Ba", "2e", 0.1837, 0.25, 0.4697], ["Ba", "2e", 0.1891, 0.25, 0.8814], ["Zn", "2e", 0.5736, 0.25, 0.2482], ["In", "2e", 0.6562, 0.25, 0.7713], ["N", "2e", 0.83, 0.25, 0.3209]], "relaxed_in": "r²SCAN+rVV10", "starting_structure": "a calculated one from the Alexandria database"}, "values": {"unscreened_plasma_energy_of_free_electrons_eV": 2.62, "least_unscreened_plasma_energy_over_polarisations_eV": 1.23, "polarisation_of_plasmon_and_onset": "in the direction in which the crystal conducts best", "lowest_plasmon_eV": 8.52, "interband_onset_eV": null, "reflectance_percent": {"450 nm": 33, "550 nm": 44, "633 nm": 34, "650 nm": 33}, "permittivity_at_633_nm": {"ε1": 5.7, "ε2": 7.8}, "dip_in_reflectance": {"wavelength_nm": 420, "reflectance_percent": 26}, "interband_ε2": {"0.5 eV": 23, "0.75 eV": 23, "1 eV": 13, "1.25 eV": 9.7, "1.5 eV": 6.3, "2 eV": 8.3, "3 eV": 6.2, "5 eV": 4.8}, "colour_CIELAB": {"L*": 70, "a*": -11, "b*": 10, "C*": 15}, "sunlight_absorbed_by_an_opaque_piece_percent": 58, "daylight_through_a_10_nm_film_percent": 43, "width_of_hyperbolic_range_eV": 0.0, "absorption_of_a_small_sphere_in_water_um2_per_um3": {"400 to 700 nm": 23, "700 to 1350 nm": 11}, "mean_interband_ε2_from_800_to_2500_nm": 15}, "ground_state": {"method": "r²SCAN+rVV10", "program": "dft", "energy_above_hull_meV_per_atom": 87, "magnetic_order": "none"}, "notes_on_the_results": {"notes": ["The free electrons' plasma energy is 2.62 eV (4.0 along b, 1.7 nearly perpendicular to the ab plane and 1.2 at 9° from a). The plasmon is given for light polarised in the direction in which the crystal conducts best. That polarisation's ε₁ first rises through zero at 1.78 eV, but with an ε₂ of 6.8 that is too damped to count as a plasmon. The lowest zero that is sharp, or has little loss, is the plasmon at 8.52 eV.", "Up to 8 eV, the mean ε₂ of the transitions between bands has local peaks of 27 at 0.6 eV and 10 at 2.2 eV. For light polarised in the direction in which the crystal conducts best, the ε₂ of the transitions between bands is already over 1 at 0.3 eV, the lowest energy that is looked at, so no onset is given. A clear window, in which it stays under 1 just above the plasmon, is looked for only where the plasmon lies under 5 eV.", "At 633 nm, depending on the polarisation, the reflectance runs from 32 to 37%, a contrast of 4 points by the unrounded values.", "Between 0.5 and 5 eV, a small sphere of it in water absorbs with its most prominent peak at 2.76 eV, where its cross-section for each volume is 35 μm² per μm³ and ε is −1.6 + 4.5i for the polarisation that absorbs most. By 5 eV that cross-section has risen further, to 75. The sphere's plasmon needs ε₁ near −3.5 and a small ε₂.", "From 3.57 eV to 6.58 eV, ε₁ is negative for one polarisation and positive for another, and that is the widest of several such stretches. But to count as hyperbolic it has to be larger in size than ε₂ in both, and no such range is 0.05 eV wide. Within that stretch it comes nearest at 4.84 eV, where ε is −1.6 + 5.3i at 3° from a and 1.9 + 5.9i nearly perpendicular to the ab plane."]}, "run_times": {"this_property": ["r²SCAN+rVV10 single point with independent-particle optics (10 atoms, 216 k-points, 108-point k-mesh for the optics, 150 bands, k·p interpolation between the k-points): 48 s on 16 vCPUs (AMD EPYC)."]}}